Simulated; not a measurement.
{"formula": "Ba2Rh2Si", "space_group": "C2/c", "property": "relaxed structure and formation energy", "method": {"name": "r²SCAN", "program": "dft", "known_error": "On alloys and other crystals with few anions or none in our tests, it missed measured formation enthalpies by 0.05 eV per atom and volumes by 1.5% on average. Its competing phases and elements may have used any of our builds. Put on one zero, their energies agreed within 0.13 meV per atom in nine of ten, but about one magnetic run in fifty ended in another state."}, "notes": ["A learned potential took the relaxation's first steps, and DFT finished it. No distortion of lower symmetry was looked for, except any that an order of spins or orbitals brings, so the crystal may be unstable against one.", "The hull is built from a list of measured and predicted phases of these elements, in the same method. Most of those were relaxed by a learned potential and then loosely by DFT, which in a few left the potential's cell as it was.", "In our tests the cohesive energies of 22 transition metals missed by 0.4 eV per atom on average, and a compound carries its elements' errors in proportion.", "The states at the Fermi level are averaged over about 0.1 eV.", "The formation energy is relative to bcc Ba, fcc Rh and diamond Si.", "Our list of phases has no other structure of this formula, so none was compared."], "structure": {"cell": {"a": 10.818, "b": 6.237, "c": 7.564, "beta": 101.57}, "sites": [["Ba", "8f", 0.1506, 0.1202, 0.1484], ["Rh", "8f", 0.1129, 0.3838, 0.5111], ["Si", "4e", 0, 0.57, 0.25]], "relaxed_in": "r²SCAN", "before_relaxation": {"source": "a calculated one from the Alexandria database", "space_group": "C2/c", "cell": {"a": 10.965, "b": 6.316, "c": 7.564, "beta": 101.17}, "sites": [["Ba", "8f", 0.1503, 0.1192, 0.149], ["Rh", "8f", 0.1139, 0.3859, 0.5105], ["Si", "4e", 0, 0.5715, 0.25]]}}, "values": {"formation_energy_eV_per_atom": -0.538, "energy_above_hull_meV_per_atom": 77, "cohesive_energy_eV_per_atom": 4.46, "band_gap_eV": 0.0, "states_at_fermi_level_per_eV_per_atom": 0.62, "unenhanced_sommerfeld_coefficient_mJ_per_K2_per_mol_of_atoms": 1.47, "density_g_per_cm3": 6.76, "volume_Å3_per_atom": 25.0, "magnetic_order": "none", "dimensions_of_bonding": 3, "is_polar": false, "nearest_neighbours_Å": {"Rh–Si": 2.39, "Ba–Rh": 3.25}, "neighbours": {"Ba": "6 Rh at 3.25 to 3.38 Å, 4 Si at 3.41 to 3.94 Å and 7 Ba at 3.77 to 4.07 Å", "Rh": "2 Si at 2.39 and 2.40 Å (108° apart), 1 Rh at 2.82 Å and 6 Ba at 3.25 to 3.38 Å", "Si": "4 Rh (2 at 2.39 and 2 at 2.40 Å), 8 Ba at 3.41 to 3.94 Å and 2 Si at 3.88 Å"}, "lowest_mixture_of_other_formulas": [{"formula": "BaRh3Si2", "space_group": "Imma", "share_of_atoms": 0.6, "formation_energy_eV_per_atom": -0.876, "structure_is_by_analogy": true}, {"formula": "Ba3Rh", "space_group": "C2/m", "share_of_atoms": 0.4, "formation_energy_eV_per_atom": -0.224, "structure_is_by_analogy": true}], "energy_above_that_mixture_meV_per_atom": 77}, "notes_on_the_results": {"notes": ["No lower state came from starting with parallel or opposed spins."]}, "run_times": {"relaxation_and_ground_state": ["The learned potential PET-MAD, first guess at the structure, which DFT may not use (10 atoms): 11 s on 4 vCPUs (AMD EPYC).", "r²SCAN single point, 3 runs (10 atoms): from 13 s (144 k-points, light settings) to 21 s (36 k-points, spin-polarised) on 4 vCPUs (Intel Xeon), summing to 48 s.", "r²SCAN single point, 9 runs: from 6 s (10 atoms, 135 k-points, spin-polarised, light settings) to 10 s (20 atoms, 72 k-points, spin-polarised, light settings) on 16 vCPUs, summing to 76 s.", "r²SCAN relaxation (10 atoms, 180 k-points, 6 steps): 12 s on 16 vCPUs (AMD EPYC).", "r²SCAN single point with band energies (10 atoms, 196 k-points, bands at 283 k-points): 12 s on 16 vCPUs (AMD EPYC).", "Together these used 31 vCPU-minutes."]}}